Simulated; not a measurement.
{"formula": "Mg6Ni16As7", "space_group": "Fm-3m", "property": "electric field gradients and quadrupole couplings", "method": {"name": "r²SCAN", "program": "our DFT code", "known_error": "In our tests on 74 crystals, 83 quadrupole couplings of various elements lay typically 10% from the measured ones, and within 25% four times in five, though small ones can be far off."}, "notes": ["The gradients are for atoms at rest. Vzz is the tensor's principal value of largest size. A coupling is the size of eQVzz/h, for the isotope's tabulated quadrupole moment Q (Stone, IAEA, INDC(NDS)-0833, 2021). A site's number counts its element's sites in the structure's order."], "caution": "Some of these results are doubtful; see the notes after them.", "values": {"sites": {"Mg": {"Vzz_1e21_V_per_m2": 0.46, "asymmetry": 0.0, "isotope": "25Mg", "quadrupole_coupling_size_MHz": 2.21, "highest_NQR_line_MHz": 0.662}, "Ni1": {"Vzz_1e21_V_per_m2": -0.58, "asymmetry": 0.0, "isotope": "61Ni", "quadrupole_coupling_size_MHz": 2.27, "highest_NQR_line_MHz": 1.13}, "Ni2": {"Vzz_1e21_V_per_m2": -1.37, "asymmetry": 0.0, "isotope": "61Ni", "quadrupole_coupling_size_MHz": 5.39, "highest_NQR_line_MHz": 2.69}, "As1": {"Vzz_1e21_V_per_m2": 0.0}, "As2": {"Vzz_1e21_V_per_m2": -8.89, "asymmetry": 0.13, "Vzz_axis": "along ⟨100⟩", "isotope": "75As", "quadrupole_coupling_size_MHz": 66.8, "highest_NQR_line_MHz": 33.5}}}, "structure": {"cell": {"a": 11.432}, "sites": [["Mg", "24e", 0.2999, 0, 0], ["Ni", "32f", 0.1183, 0.1183, 0.1183], ["Ni", "32f", 0.332, 0.332, 0.332], ["As", "4a", 0, 0, 0], ["As", "24d", 0, 0.25, 0.25]], "relaxed_in": "r²SCAN", "starting_structure": "a calculated one from the Materials Project"}, "ground_state": {"method": "r²SCAN", "program": "our DFT code", "energy_above_hull_meV_per_atom": 8, "magnetic_order": "none"}, "notes_on_the_results": {"notes": ["By Löwdin's projections, As2's p orbital along the axis of Vzz holds 1.37 electrons, and the two across it 1.38 each on average. These counts move charge from anions to cations, so they compare only between sites with like neighbours, and to about 0.03 electron. In our tests an imbalance of under 0.2 electron followed the gradient poorly.", "The gradient at Ni1 and Ni2 is less sure than the known error says. In our repeats of gradients over 0.3 × 10²¹ V/m² that passed our other checks, our DFT code's and VASP's sizes differed by over a quarter at 17 of 48 sites of Ni and 12 of 44 of Ir, against 4% of all others.", "At Mg, Ni1 and Ni2, a coarser mesh of k-points may change the gradient by up to a quarter, or by 0.04 × 10²¹ V/m² where it is small."]}, "run_times": {"this_property": ["Our DFT code, r²SCAN single point with electric field gradients (29 atoms, 7×7×7 k-mesh): 22 s on 16 vCPUs (AMD EPYC).", "Our DFT code, r²SCAN single point with electric field gradients (29 atoms, 5×5×5 k-mesh): 33 s on 4 vCPUs (AMD EPYC).", "Our DFT code, r²SCAN single point (29 atoms, 6×6×6 k-mesh): 88 s on 4 vCPUs (AMD EPYC).", "Together these used 14 vCPU-minutes."]}}